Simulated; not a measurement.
{"formula": "Mg5In6Ga", "space_group": "Immm", "property": "optical response and colour of a metal", "method": {"name": "r²SCAN", "program": "dft", "known_error": "In our tests on 21 metals, its reflectance near 633 nm missed the measured one by 4 percentage points in the median, but by 19 to 28 in copper, TiN and AuAl₂, and in an earlier test by 38 in VN."}, "notes": ["The spectrum is that of independent particles, without local fields or spin–orbit coupling. The free electrons' damping isn't calculated, but taken as 0.1 eV. The transitions between bands are smeared by 0.1 eV, and their lifetimes, which would smooth peaks and dips, are left out.", "A reflectance is a flat surface's at normal incidence, and the colour is that of its mirror reflection in daylight. They and ε are means over polarisations. The film is free-standing and has that mean ε, and the sunlight is AM1.5G. The sphere is far smaller than the wavelength, and a value for a range is a mean over photon energy.", "The lowest plasmon is taken as the first energy at which ε₁ rises through zero with an ε₂ under 2, or under 5 if that zero is sharp. The strongest peak of energy loss can lie far higher. Over 8 eV ε₁ often grazes zero, so the plasmon can be many eV wide, and another zero could have counted. Its energy hasn't been tested against measurement."], "structure": {"cell": {"a": 4.523, "b": 8.858, "c": 13.512}, "sites": [["Mg", "2a", 0, 0, 0], ["Mg", "4i", 0, 0, 0.347], ["Mg", "4j", 0.5, 0, 0.1729], ["In", "4h", 0, 0.26, 0.5], ["In", "8l", 0, 0.2465, 0.1675], ["Ga", "2d", 0.5, 0, 0.5]], "relaxed_in": "r²SCAN", "starting_structure": "a calculated one from the Alexandria database"}, "values": {"unscreened_plasma_energy_of_free_electrons_eV": 7.69, "least_unscreened_plasma_energy_over_polarisations_eV": 6.96, "polarisation_of_plasmon_and_onset": "along a", "lowest_plasmon_eV": 11.65, "interband_onset_eV": null, "reflectance_percent": {"450 nm": 87, "550 nm": 86, "633 nm": 85, "650 nm": 85}, "permittivity_at_633_nm": {"ε1": -37, "ε2": 23}, "interband_ε2": {"0.5 eV": 136, "0.75 eV": 72, "1 eV": 49, "1.25 eV": 48, "1.5 eV": 42, "2 eV": 21, "3 eV": 6.1, "5 eV": 1.2}, "plasmonic_quality_−ε1/ε2_at_633_nm": 1.6, "colour_CIELAB": {"L*": 94, "a*": 0, "b*": -1, "C*": 1}, "sunlight_absorbed_by_an_opaque_piece_percent": 14, "daylight_through_a_10_nm_film_percent": 13, "width_of_hyperbolic_range_eV": 0.0, "absorption_of_a_small_sphere_in_water_um2_per_um3": {"400 to 700 nm": 4.9, "700 to 1350 nm": 1.6}, "mean_interband_ε2_from_800_to_2500_nm": 61}, "ground_state": {"method": "r²SCAN", "program": "dft", "energy_above_hull_meV_per_atom": 27, "magnetic_order": "none"}, "notes_on_the_results": {"notes": ["The free electrons' plasma energy is 7.69 eV (8.1 along a, 7.0 along b and 7.9 along c). The plasmon is given for light polarised along a, where the crystal conducts best. With the transitions between bands, the lowest plasmon lies at 11.65 eV, where that polarisation's ε₁ rises through zero and ε₂, with the free electrons' part, is 0.07.", "For light polarised along a, the ε₂ of the transitions between bands is already over 1 at 0.3 eV, the lowest energy that is looked at, so no onset is given. A clear window, in which it stays under 1 just above the plasmon, is looked for only where the plasmon lies under 5 eV.", "At 633 nm, depending on the polarisation, it reflects 87% along a, 82% along b and 88% along c, a contrast of 6 points.", "The absorption of a small sphere of it in water has no strong, clear peak between 0.5 and 5 eV, but rises to 86 μm² per μm³ by 5 eV. The sphere's plasmon needs ε₁ near −3.5 and a small ε₂."]}, "run_times": {"this_property": ["r²SCAN single point with independent-particle optics (12 atoms, 288 k-points, 144-point k-mesh for the optics, 151 bands, k·p interpolation between the k-points): 3.1 min on 4 vCPUs (AMD EPYC)."]}}